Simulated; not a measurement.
{"formula": "CaCrOTe2", "space_group": "C2/m", "property": "band gap", "method": {"name": "HSE06, without phonons or spin–orbit coupling", "program": "dft", "known_error": "In our tests HSE06 left no gap in two magnets that are measured to have one of about 1 eV or more."}, "notes": ["The calculation keeps the crystal's symmetry, so it could miss a gap that needs orbitals or charges to order, or atoms to pair.", "The remaining notes are on the crystal's structure and ground state.", "r²SCAN can give a metal moments that are too large, or that the real one lacks, and can choose the wrong order."], "values": {"band_gap_eV": 0.0}, "structure": {"cell": {"a": 12.191, "b": 3.821, "c": 9.328, "beta": 92.49}, "sites": [["Ca", "4i", 0.2154, 0, 0.3578], ["Cr", "2a", 0, 0, 0], ["Cr", "2d", 0, 0.5, 0.5], ["O", "4i", 0.3457, 0, 0.5421], ["Te", "4i", 0.0564, 0, 0.7147], ["Te", "4i", 0.3499, 0, 0.9348]], "relaxed_in": "r²SCAN", "starting_structure": "a calculated one, made by putting other elements into a structure from the Materials Project or the Crystallography Open Database and relaxing it with the learned potential PET-OMat"}, "ground_state": {"method": "r²SCAN", "program": "dft", "energy_above_hull_meV_per_atom": 204, "band_gap_eV": 0.0, "band_gap_with_spin_orbit_eV": 0.0, "magnetic_order": "antiferromagnetic"}, "run_times": {"this_property": ["HSE06 single point with band energies, 2 runs (20 atoms, 36 k-points, bands at 9 k-points, spin-polarised): 2.6 to 4.9 h each on 32 vCPUs (AMD EPYC).", "PBEsol+U single point, 6 runs (20 atoms, 6 k-points, spin-polarised): 12 to 15 s each on 4 vCPUs (AMD EPYC), summing to 78 s.", "PBEsol+U search for the lowest filling of the orbitals (20 atoms, 6 k-points, spin-polarised, light settings): 14 s on 4 vCPUs (AMD EPYC).", "Together these used 240 vCPU-hours."]}}